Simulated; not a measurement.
{"formula": "MoNiB2", "space_group": "P2_1/m", "property": "optical response and colour of a metal", "method": {"name": "r²SCAN", "program": "dft", "known_error": "In our tests on 21 metals, its reflectance near 633 nm missed the measured one by 4 percentage points in the median, but by 19 to 28 in copper, TiN and AuAl₂, and in an earlier test by 38 in VN."}, "notes": ["The spectrum is that of independent particles, without local fields or spin–orbit coupling. The free electrons' damping isn't calculated, but taken as 0.1 eV. The transitions between bands are smeared by 0.1 eV, and their lifetimes, which would smooth peaks and dips, are left out.", "A reflectance is a flat surface's at normal incidence, and the colour is that of its mirror reflection in daylight. They and ε are means over polarisations. The film is free-standing and has that mean ε, and the sunlight is AM1.5G. The sphere is far smaller than the wavelength, and a value for a range is a mean over photon energy.", "The lowest plasmon is taken as the first energy at which ε₁ rises through zero with an ε₂ under 2, or under 5 if that zero is sharp. The strongest peak of energy loss can lie far higher. Over 8 eV ε₁ often grazes zero, so the plasmon can be many eV wide, and another zero could have counted. Its energy hasn't been tested against measurement."], "structure": {"cell": {"a": 3.688, "b": 3.034, "c": 6.608, "beta": 97.06}, "sites": [["Mo", "2e", 0.0402, 0.25, 0.1819], ["Ni", "2e", 0.4145, 0.25, 0.6354], ["B", "2e", 0.4889, 0.25, 0.9365], ["B", "2e", 0.8894, 0.25, 0.5264]], "relaxed_in": "r²SCAN", "starting_structure": "a calculated one from the Alexandria database"}, "values": {"unscreened_plasma_energy_of_free_electrons_eV": 4.1, "least_unscreened_plasma_energy_over_polarisations_eV": 3.34, "polarisation_of_plasmon_and_onset": "in the direction in which the crystal conducts best", "lowest_plasmon_eV": 22.95, "interband_onset_eV": null, "reflectance_percent": {"450 nm": 50, "550 nm": 52, "633 nm": 55, "650 nm": 55}, "permittivity_at_633_nm": {"ε1": 4.8, "ε2": 25}, "interband_ε2": {"0.5 eV": 31, "0.75 eV": 33, "1 eV": 30, "1.25 eV": 29, "1.5 eV": 29, "2 eV": 24, "3 eV": 21, "5 eV": 11}, "colour_CIELAB": {"L*": 77, "a*": 2, "b*": 2, "C*": 3}, "sunlight_absorbed_by_an_opaque_piece_percent": 44, "daylight_through_a_10_nm_film_percent": 21, "width_of_hyperbolic_range_eV": 0.0, "absorption_of_a_small_sphere_in_water_um2_per_um3": {"400 to 700 nm": 11, "700 to 1350 nm": 4.0}, "mean_interband_ε2_from_800_to_2500_nm": 31}, "ground_state": {"method": "r²SCAN", "program": "dft", "energy_above_hull_meV_per_atom": 52, "magnetic_order": "none"}, "notes_on_the_results": {"notes": ["The free electrons' plasma energy is 4.10 eV (5.1 along b, 3.6 nearly perpendicular to the ab plane and 3.3 at 4° from a). The plasmon is given for light polarised in the direction in which the crystal conducts best. That polarisation's ε₁ first rises through zero at 1.21 eV, but with an ε₂ of 31 that is too damped to count as a plasmon. The lowest zero that is sharp, or has little loss, is the plasmon at 22.95 eV.", "Up to 8 eV, the mean ε₂ of the transitions between bands has a local peak of 33 at 0.7 eV. For light polarised in the direction in which the crystal conducts best, the ε₂ of the transitions between bands is already over 1 at 0.3 eV, the lowest energy that is looked at, so no onset is given. A clear window, in which it stays under 1 just above the plasmon, is looked for only where the plasmon lies under 5 eV.", "At 633 nm, depending on the polarisation, the reflectance runs from 52 to 58%, a contrast of 6 points.", "The absorption of a small sphere of it in water has no strong, clear peak between 0.5 and 5 eV, but rises to 44 μm² per μm³ by 5 eV. The sphere's plasmon needs ε₁ near −3.5 and a small ε₂.", "From 3.77 eV to 6.36 eV, ε₁ is negative for one polarisation and positive for another, and that is the widest of several such stretches. But to count as hyperbolic it has to be larger in size than ε₂ in both, and no such range is 0.05 eV wide. Within that stretch it comes nearest at 5.72 eV, where ε is −1.7 + 12i perpendicular to the ab plane and 1.5 + 11i along a.", "The remaining notes are on the crystal's structure and ground state.", "Another structure of this formula, one from Alexandria in space group Pnma, lies 31 meV per atom below the crystal."]}, "run_times": {"this_property": ["r²SCAN single point with independent-particle optics (8 atoms, 810 k-points, 405-point k-mesh for the optics, 86 bands, k·p interpolation between the k-points): 90 s on 4 vCPUs (Intel Xeon)."]}}